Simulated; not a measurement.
{"formula": "NaPuO(PO4)", "space_group": "C2/c", "property": "orbital make-up of the electronic states", "method": {"name": "r²SCAN+U (U = 1 eV on Pu), with Löwdin's projections of the states", "program": "dft", "known_error": "We haven't tested it with a U on an f shell, and without a U another choice of orbitals often changes a share by 10 to 60% of itself, and typically moves a centre by 0.1 eV, or by 0.3 for an early metal's d and 0.7 for a metal's p."}, "notes": ["The DFT code projects the states on free atoms' orbitals, made orthogonal by Löwdin's method, and our own script averages over energy, so counts and shares are approximate.", "A shell's centre is the mean energy of the middle 80% of its filled states, over all its element's atoms, and its marks are the means around their 10% and 90% points. Its count includes its share of the bonds, so a formally empty shell has one too.", "What a shell has below the lowest energy that is counted, as in the 2s bands of N, O and F, is left out, so its count can be short.", "Energies are from the valence-band top, and states are counted down to −12 eV. A shell may have gaps between its marks, so its centre is a mean and needn't be a level. Weight in a distant band can pull a mark far out, and the centre too.", "The U lowers the filled states of the shell that it acts on and raises the empty ones, so these figures depend on its size.", "In reality the 5f states of Pu are much changed by spin–orbit coupling and by correlation, which are left out, so their figures are only a rough guide.", "The shares of the highest filled and the lowest empty state are means over any states that are degenerate with them. Those within 0.3 eV can differ, since a flatter band nearby can outweigh that state.", "The rest of the states lies in shells that aren't named, such as most elements' outer s, or in no orbital, as between the atoms. Most metals' empty p shells aren't projected on, so their neighbours' counts and shares take in part of that weight.", "The d shell of Pu is wide enough to take in part of the neighbours' states, so its weight in the filled states can be too high.", "The remaining notes are on the crystal's structure and ground state.", "r²SCAN+U can choose the wrong magnetic order, or give one to a crystal that really has none."], "caution": "The crystal's structure or ground state is in some doubt; see the notes after the results.", "values": {"filled_shells": {"Pu 6d": {"electrons_per_atom": 1.4, "centre_eV": -4.23, "lower_mark_eV": -7.1, "upper_mark_eV": -2.3}, "Pu 5f": {"electrons_per_atom": 4.8, "centre_eV": -1.37, "lower_mark_eV": -3.4, "upper_mark_eV": -0.4}, "P 3p": {"electrons_per_atom": 1.0, "centre_eV": -6.08, "lower_mark_eV": -6.6, "upper_mark_eV": -4.2}, "O 2p": {"electrons_per_atom": 4.9, "centre_eV": -3.54, "lower_mark_eV": -6.6, "upper_mark_eV": -1.7}}, "shares_within_0.3_eV_of_the_valence_band_top_percent": {"Pu 5f": 79, "O 2p": 18, "Pu 6d": 1, "the rest": 3}, "shares_within_0.3_eV_of_the_conduction_band_bottom_percent": {"Pu 5f": 92, "O 2p": 4, "Pu 6d": 1, "the rest": 3}, "shares_of_the_highest_filled_state_percent": {"Pu 5f": 77, "O 2p": 20, "the rest": 2}, "shares_of_the_lowest_empty_state_percent": {"Pu 5f": 95, "O 2p": 2, "the rest": 3}, "other_spins_edge_below_the_valence_band_top_eV": 1.3, "other_spins_edge_above_the_conduction_band_bottom_eV": 1.45, "top_and_bottom_have_opposite_spins": false}, "structure": {"cell": {"a": 7.306, "b": 9.034, "c": 7.762, "beta": 115.09}, "sites": [["Na", "4e", 0, 0.3374, 0.25], ["Pu", "4a", 0, 0, 0], ["P", "4e", 0, 0.6701, 0.25], ["O", "4e", 0, 0.0876, 0.25], ["O", "8f", 0.085, 0.2314, 0.6381], ["O", "8f", 0.1658, 0.4329, 0.8883]], "relaxed_in": "r²SCAN+U (U = 1 eV on Pu)", "starting_structure": "a calculated one from the Alexandria database"}, "ground_state": {"method": "r²SCAN+U", "program": "dft", "energy_above_hull_meV_per_atom": 36, "magnetic_order": "ferromagnetic", "kind_of_order_is_decided_in_this_method": false}, "notes_on_the_results": {"notes": ["The remaining notes are on the crystal's structure and ground state.", "The ground state's moments on plutonium are the spins alone, without the orbital moments that spin–orbit coupling brings. The real moments on plutonium, and their order, may be quite different, or they may vanish.", "The magnetic order is undecided, since the lowest states are too close to rank with confidence.", "The electrons with a U may settle in several states, and this is the lowest that a search found in this cell."]}, "run_times": {"this_property": ["r²SCAN+U single point with density of states (16 atoms, 100 k-points, 968-point k-mesh for the density of states, spin-polarised): 88 s on 16 vCPUs (Intel Xeon)."]}}